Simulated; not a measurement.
{"formula": "ZnSc4N3", "space_group": "P6_3/mmc", "property": "band gap", "method": {"name": "HSE06, without phonons or spin–orbit coupling", "program": "dft", "known_error": "In our tests HSE06 closed several narrow gaps, of up to 0.3 eV, and an optical one of 0.75 eV. A zero can also be false where the real crystal has a lower symmetry."}, "notes": ["The calculation keeps the crystal's symmetry, so it could miss a gap that needs orbitals or charges to order, or atoms to pair."], "caution": "Some of these results are doubtful; see the notes after them.", "structure": {"cell": {"a": 3.19, "c": 24.659}, "sites": [["Zn", "2c", "1/3", "2/3", 0.25], ["Sc", "4e", 0, 0, 0.1547], ["Sc", "4f", "1/3", "2/3", 0.0514], ["N", "2a", 0, 0, 0], ["N", "4f", "1/3", "2/3", 0.6071]], "relaxed_in": "r²SCAN", "starting_structure": "a calculated one from the Open Quantum Materials Database"}, "values": {"band_gap_eV": 0.0}, "ground_state": {"method": "r²SCAN", "program": "dft", "energy_above_hull_meV_per_atom": 68, "band_gap_eV": 0.0, "magnetic_order": "ferromagnetic", "kind_of_order_is_decided_in_this_method": false}, "notes_on_the_results": {"notes": ["HSE06 loses the moments that r²SCAN has, so its result is for a state without any.", "The remaining notes are on the crystal's structure and ground state.", "DFT often gives a metal weak moments that the real one lacks, so this one's may not be real."]}, "run_times": {"this_property": ["HSE06 single point with band energies (16 atoms, 162 k-points, bands at 3 k-points, spin-polarised): 7.6 min on 16 vCPUs (AMD EPYC)."]}}